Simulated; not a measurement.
{"formula": "Cr2Ti2O7", "space_group": "C2/m", "property": "band gap", "method": {"name": "HSE06, without phonons or spin–orbit coupling", "program": "dft", "known_error": "In our tests on 44 magnetic insulators of 3d metals, HSE06 missed the measured gap, mostly an edge of absorption, by 0.7 eV on average, and was usually too wide."}, "notes": ["Excitations within a partly filled d shell can absorb light far below this gap.", "Coordinates of k are in the reciprocal axes of the conventional cell.", "The remaining notes are on the crystal's structure and ground state.", "r²SCAN+U can choose the wrong magnetic order, or give one to a crystal that really has none."], "caution": "The crystal's structure or ground state is in some doubt; see the notes after the results.", "values": {"band_gap_eV": 3.81, "gap_type": "indirect", "valence_top_at": "zone-boundary point k = (0, 1, 0)", "conduction_bottom_at": "zone-boundary point k = (0, 0, 0.5)", "least_direct_gap_eV": 4.06, "least_direct_gap_at": "zone-boundary point k = (0, 0, 0.5)", "sizes_of_the_largest_moments_within_atomic_spheres_μB": {"Cr": 2.47}}, "structure": {"cell": {"a": 6.082, "b": 8.66, "c": 5.115, "beta": 98.73}, "sites": [["Cr", "4g", 0, 0.3182, 0], ["Ti", "4i", 0.2586, 0, 0.3872], ["O", "2c", 0, 0, 0.5], ["O", "4i", 0.4232, 0, 0.7428], ["O", "8j", 0.2283, 0.1779, 0.1932]], "relaxed_in": "r²SCAN+U (U = 1 eV on Cr and 1.4 eV on Ti)", "starting_structure": "a calculated one from the Alexandria database"}, "ground_state": {"method": "r²SCAN+U", "program": "dft", "energy_above_hull_meV_per_atom": 152, "band_gap_eV": 2.53, "magnetic_order": "antiferromagnetic"}, "notes_on_the_results": {"notes": ["The remaining notes are on the crystal's structure and ground state.", "In rougher runs, whose k-points may differ, another magnetic order lies only 1.7 meV per Cr above the one that is given, and has a gap in r²SCAN+U that is about 0.3 eV narrower."]}, "run_times": {"this_property": ["HSE06 single point with band energies (11 atoms, 4×4×4 k-mesh, bands at 3 k-points, spin-polarised): 77 s on 16 vCPUs (Intel Xeon)."]}}